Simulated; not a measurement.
{"material": "P6₃/mmc BN(0001) on monolayer MoSe₂", "what": "A dielectric film's permittivity, and the inverse capacitance of its ideal interface, calculated in r²SCAN+rVV10", "check_against_measurements": "The interface capacitance from this method failed its check against measurements, so it is only an ideal, abrupt interface's and shouldn't be taken for a real device's. On six measured capacitors it did worse than guessing, being about 60 m²/F too low for two of amorphous Al₂O₃, for which sapphire stood in, and from 7 too low to 9 too high for the others. The permittivities were far better than guessing, but also missed the bars that were set beforehand: the static one through a few crystals with soft modes, and the electronic one narrowly.", "cell": {"method": "Both lattices are from r²SCAN+rVV10 in VASP, and the channel is strained to fit the film. This is the pair's smallest fit, whose faces needn't be those that would grow. The learned potential PET-MAD, with D3's dispersion, relaxed 32 placings and chose the endings and how the two lie, on a thicker channel that was then cut to one layer. r²SCAN+rVV10 in our DFT code then relaxed the stack to 0.01 eV/Å, within any symmetry that it nearly had, and with the channel's furthest plane of atoms held where that potential left it. The DFT runs have no spin. It wasn't searched for unstable modes, and nothing tests whether the two would react.", "film": {"bulk_lattice_lengths_A": [2.502, 2.502, 6.471], "atoms": 112, "thickness_between_outer_atoms_A": 22.9, "plane_at_the_interface_before_relaxing": "7 B and 7 N"}, "channel": {"bulk_lattice_lengths_A": [3.31, 3.31, 13.126], "atoms": 12, "thickness_between_outer_atoms_A": 3.3, "plane_at_the_interface_before_relaxing": "4 Se", "strain_in_the_plane": "+0.0% and +0.0%"}, "shortest_distance_across": "3.48 Å, from the channel's Se to the film's B"}, "definitions": "The permittivity is along the film's normal. For a film of thickness t, 1/C per area is t/(ε ε₀) plus this one interface's inverse capacitance, and a capacitor's other interface adds its own. t counts from where the film would begin if all its atoms had the density of its middle, and each Å by which that plane is moved into the film adds 11.29/ε m²/F. A negative value only means that the film acts thinner than t. The added oxide thickness is the same quantity in Å of SiO₂. The channel's quantum capacitance is left out, and is a further term in series, which can be far larger. Here t counts from 1.84 Å above the channel's highest atom. Our DFT code's own output counts t from the input's dielectric_boundary, midway between the two sides, so it prints another value.", "with_relaxed_ions": {"method": "r²SCAN+rVV10, on 6×6 k-points with 0.026 eV of Fermi–Dirac smearing. A charged sheet over the film draws in 3×10¹² electrons per cm², and the values come from a straight line through the potential's change in the film. The ions relax in its field, at 0 K, with the film free along its normal and in shear but clamped in its plane. Constant forces cancel those that the first relaxation left.", "program": "Our DFT code (PAW, 500 eV)", "known_error": "The permittivity was a median of 4% from measurements at room temperature, on 39 crystals, but four of the five measured above 30 came out 18 to 110% too high. The inverse capacitance failed its check, and in trials on about 40 stacks a thicker film, a tighter relaxation or an electrode's finer k-mesh moved it by up to 0.8 m²/F, but for one that then fell into another structure.", "errors_from_the_lines_bend_and_any_leak_alone": {"permittivity": 0.003, "inverse_capacitance_m2_per_F": 0.04}, "static_permittivity": 3.25, "inverse_interface_capacitance_m2_per_F": 8.5, "added_oxide_thickness_A": 2.9}, "with_frozen_ions": {"method": "r²SCAN+rVV10, on 6×6 k-points with 0.026 eV of Fermi–Dirac smearing. A charged sheet over the film draws in 3×10¹² electrons per cm², and the values come from a straight line through the potential's change in the film. The ions are frozen.", "program": "Our DFT code (PAW, 500 eV)", "known_error": "The permittivity was 5% too high on average, against 36 measured crystals. This inverse capacitance wasn't compared with measurements. A k-mesh twice as fine moved it by up to 0.3 m²/F on ten electrodes. VASP repeated it within 0.5 on five of the six stacks that had a value in both codes.", "errors_from_the_lines_bend_and_any_leak_alone": {"permittivity": 0.002, "inverse_capacitance_m2_per_F": 0.03}, "electronic_permittivity": 2.73, "inverse_interface_capacitance_m2_per_F": 8.6, "added_oxide_thickness_A": 3.0}, "bulk_crystal": {"method": "The dielectric response of the film's bulk crystal in r²SCAN+rVV10, along the film's normal, at 0 K and in a fixed cell", "program": "our DFT code", "known_error": "Against measurements, the electronic value was 5% too high on average (41 crystals). The static one was a median of 5% off (43), but up to 60% too high where a mode is soft, and over three times too high in rutile.", "pressure_at_this_lattice_GPa": -0.4, "static_permittivity": 3.34, "electronic_permittivity": 2.77}, "structure": {"about": "As relaxed above. The first 112 atoms are the film's.", "cell_in_the_plane_A": [[-1.251, 6.501], [-5.005, -4.334]], "symbols": "B N B N B N B N B N B N B N B N B N B N B N B N B N B N B N B N B N B N B N B N B N B N B N B N B N B N B N B N B N B N B N B N B N B N B N B N B N B N B N B N B N B N B N B N B N B N B N B N B N B N B N B N B N B N B N B N Se Mo Se Se Mo Se Se Mo Se Se Mo Se", "positions_A": "-3.84 -0.80 35.71; -2.59 -1.53 35.71; -2.60 -1.52 32.42; -3.85 -0.80 32.42; -3.86 -0.80 29.14; -2.61 -1.52 29.14; -2.62 -1.51 25.87; -3.87 -0.79 25.87; -3.88 -0.78 22.60; -2.63 -1.50 22.60; -2.64 -1.50 19.33; -3.89 -0.78 19.33; -3.89 -0.77 16.05; -2.64 -1.49 16.05; -2.65 -1.49 12.77; -3.90 -0.77 12.79; -5.09 1.36 35.71; -3.84 0.64 35.71; -3.85 0.64 32.42; -5.10 1.36 32.42; -5.11 1.37 29.14; -3.86 0.65 29.14; -3.87 0.66 25.87; -5.12 1.38 25.87; -5.13 1.39 22.60; -3.88 0.66 22.60; -3.89 0.67 19.33; -5.14 1.39 19.33; -5.14 1.40 16.05; -3.89 0.67 16.05; -3.90 0.68 12.79; -5.15 1.40 12.79; -2.59 1.36 35.71; -1.34 0.64 35.71; -1.35 0.64 32.42; -2.60 1.36 32.42; -2.61 1.37 29.14; -1.36 0.65 29.14; -1.37 0.66 25.87; -2.62 1.38 25.87; -2.63 1.39 22.60; -1.38 0.66 22.60; -1.38 0.67 19.33; -2.64 1.39 19.33; -2.64 1.40 16.05; -1.39 0.67 16.05; -1.39 0.68 12.77; -2.65 1.40 12.78; -3.84 3.53 35.71; -2.59 2.81 35.71; -2.60 2.81 32.42; -3.85 3.53 32.42; -3.86 3.54 29.14; -2.61 2.82 29.14; -2.62 2.82 25.87; -3.87 3.55 25.87; -3.88 3.55 22.60; -2.63 2.83 22.60; -2.64 2.84 19.33; -3.89 3.56 19.33; -3.89 3.56 16.05; -2.64 2.84 16.05; -2.65 2.84 12.77; -3.90 3.56 12.76; -5.09 -2.97 35.71; -5.09 2.81 35.71; -5.10 2.81 32.42; -5.10 -2.97 32.42; -5.11 -2.96 29.14; -5.11 2.82 29.14; -5.12 2.82 25.87; -5.12 -2.95 25.87; -5.13 -2.95 22.60; -5.13 2.83 22.60; -5.14 2.84 19.33; -5.14 -2.94 19.33; -5.14 -2.94 16.05; -5.14 2.84 16.05; -5.15 2.84 12.77; -5.15 -2.94 12.77; -1.34 3.53 35.71; -5.09 -1.53 35.71; -5.10 -1.52 32.42; -1.35 3.53 32.42; -1.36 3.54 29.14; -5.11 -1.52 29.14; -5.12 -1.51 25.87; -1.37 3.55 25.87; -1.38 3.55 22.60; -5.13 -1.50 22.60; -5.14 -1.50 19.33; -1.38 3.56 19.33; -1.39 3.56 16.05; -5.14 -1.49 16.05; -5.15 -1.49 12.78; -1.39 3.56 12.77; -1.34 -0.80 35.71; -1.34 4.98 35.71; -1.35 4.98 32.42; -1.35 -0.80 32.42; -1.36 -0.80 29.14; -1.36 4.98 29.14; -1.37 4.99 25.87; -1.37 -0.79 25.87; -1.38 -0.78 22.60; -1.38 5.00 22.60; -1.38 5.00 19.33; -1.38 -0.78 19.33; -1.39 -0.77 16.05; -1.39 5.01 16.05; -1.39 5.01 12.78; -1.39 -0.77 12.77; -4.81 2.04 6.00; -3.56 0.59 7.66; -4.81 2.04 9.31; -4.19 -1.21 6.00; -4.19 3.85 7.65; -4.19 -1.21 9.31; -2.31 4.21 6.00; -1.06 2.76 7.66; -2.31 4.21 9.31; -1.69 0.96 6.00; -1.68 6.01 7.66; -1.68 0.95 9.31"}, "run_times": ["structure search with the learned potential PET-MAD and D3 (136 atoms): 349 s on 16 vCPUs (Intel Xeon).", "r²SCAN+rVV10 relaxation of the stack in our DFT code (124 atoms): 504 s on 16 vCPUs (AMD EPYC).", "r²SCAN+rVV10 gating of the stack with frozen ions in our DFT code (124 atoms): 487 s on 16 vCPUs (AMD EPYC).", "r²SCAN+rVV10 gating of the stack with relaxed ions in our DFT code (124 atoms): 1,233 s on 32 vCPUs (AMD EPYC).", "r²SCAN+rVV10 dielectric response of the bulk crystal in our DFT code (4 atoms): 15 s on 16 vCPUs (AMD EPYC)."]}